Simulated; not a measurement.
{"property": "core-level binding energies and their shifts (XPS)", "surface": "bare monoclinic HfO₂(001)", "species": "Si(OEt)4 (tetraethoxysilane), after a reaction on the surface. It is split into C6H15O3Si (bonded to the surface's Hf and O) and C2H5O (bonded to the surface's Hf). Within the adsorbate 1 Si–O bond opened. Within the slab 2 Hf–O bonds opened and 1 Hf–O bond formed.", "structure_from": "r²SCAN+rVV10 in our DFT code relaxed it, after a search with a learned potential. That search was for the whole adsorbate and met this product on the way, so other products may lie lower, and the barrier to it wasn't calculated. In that functional it lies at -4.44 eV from the clean slab and the free adsorbate.", "series": ["Core levels of the products of the adsorption of the compounds SiX4 on bare monoclinic HfO₂(001), changing the ligands", "Core levels of the products of the adsorption of Si(OEt)4 on monoclinic HfO₂(001), changing how the surface is ended"], "slab": "The slab was cut from the bulk crystal, with 4 trilayers, of which the lowest is held. Its back is bare and relaxed. Here its cell has 68 O, 32 Hf, Si, 8 C and 20 H in all, on 1.06 nm², which makes 0.95 of the added species per nm². The clean face is metastable, as a rearranged form of a slab of 96 atoms lies about 0.4 eV lower in r²SCAN+rVV10.", "definition": "A binding energy is the energy that takes one electron out of that atom's core shell, with the other electrons relaxed and the nuclei held, as in the main line of an X-ray photoelectron spectrum (XPS). It counts from the clean face's vacuum level, with the substrate's own lines held where they are on the clean face, as spectra are aligned in practice. A measured spectrum counts from the sample's Fermi level, and so lies several eV lower, so it's the distances between the lines here, the substrate's included, that compare with one. A shift is this line less the other, so that a positive one is a higher binding energy. Its initial-state part is the change in the depth of the shell's Kohn–Sham level without a hole, and its final-state part is the rest, which is negative where the hole is better screened. Satellites, multiplets and vibrations are left out.", "method": "Plane-wave PAW DFT in VASP 6.6.1, in r²SCAN, HSE06 and PBEsol, all on that one structure, with a cutoff of 450 eV, real-space projectors, Gaussian smearing of 0.05 eV, the Γ point, and the Coulomb kernel cut off across the vacuum. The PAW files are O, Hf_sv_GW, Si_GW, C and H. Each energy is the difference of two self-consistent total energies, with and without the hole (ΔSCF). The hole is spherical and has no spin, and the rest of the core is frozen. The runs have no spin. The electron leaves the slab. Our own classical correction turns the thin slab, with a hole in every cell, into a thick solid with one hole. It treats the hole as a charge in a layered dielectric (after Komsa and Pasquarello, Phys. Rev. Lett. 110, 095505, 2013), whose permittivity is the slab's own answer to a field in r²SCAN. With a hole the bands' fillings are held, with few or no empty bands, so VASP's warnings of too few bands and of their order are expected. The energy is minimised until a step gains under 3 meV, or for at most 16 steps (twice, if those still gain over 30), in PBEsol from the ground state's orbitals, and then in each other functional from the last one's. That aims at the state which grows out of the ground state, though where the hole pulls an empty level down, electrons can drift into it. Charges are Bader's, from critic2, and count the hole's own. They're only a rough guide to a shift, since a hole makes its atom's basin swell, and the border between two atoms of one element moves easily. So a species' gain of Bader electrons overstates what the hole draws from the slab, most of all where its atom is bonded to the surface. A bond here is a distance within about 0.4 Å of the sum of two covalent radii. For H that is 0.3 Å, so a line's fragment may be named without an H that bridges to the surface.", "scale": "The calculation gives only differences, so each functional is made to match one measured line of each element, which no shift depends on: Si 2p3/2 at 107.1 eV in SiH4 gas (our estimate from the 107.3 eV that Ozaki et al., 2016 give for Si 2p, which we take for the doublet's centre); O 1s at 539.9 eV in H2O gas (as given by Ozaki et al., 2016); C 1s at 290.84 eV in CH4 gas (as given by Wang and Chong, 2025); Hf 4f7/2 at 14.2 eV from the Fermi level in hafnium (as given by the X-Ray Data Booklet), with HSE06 made to match r²SCAN on HfCl4 gas instead. ", "known_errors": "Our lab check was on OH, water and small molecules on oxides, half of them on TiO₂. r²SCAN missed 14 measured shifts between two lines of one element in one sample by 0.30 eV on average, or 11% of their mean size (HSE06 by 0.31 eV and PBEsol by 0.29 eV), and by 1.1 at most, and had the right sign in 14 of the 14 of 0.2 eV or more. It missed 4 distances between lines of unlike elements by 0.34 eV on average, or 0.16% (HSE06 by 0.26 eV and PBEsol by 0.53 eV), and by 0.5 at most. That met our own marks. It had no case like this one, with such a species on this sort of substrate, so these values' errors may be larger. A transition metal's own line in a compound is less sure: r²SCAN missed 6 measured shifts of Ti, Cr, Fe and Co between gases by 0.45 eV on average, or 18% (HSE06 by 0.30 eV). The scale of Hf is set in a metallic crystal, and carries over to other materials less well. On such scales r²SCAN's binding energies of gases were off from measurements by -0.1 to +0.1 eV for Sn, -1.2 to -0.3 eV for Ti, -1.1 to -0.3 eV for Cr, +0.3 to +0.4 eV for Fe and +0.2 to +0.9 eV for Co (at most 0.3%), and no other element was tested. A distance between such a line and another element's has that error too, and shifts between like compounds should be surer. On the molecules by which we chose the PAW files, r²SCAN's shifts differed on average from those of all-electron PySCF, whose whole core relaxes, by 0.18 eV for Si (7%; 6 molecules; 0.11 eV in the final-state part alone), 0.03 eV for O (2%; 8 molecules; 0.05 eV in the final-state part alone), 0.05 eV for C (1%; 10 molecules; 0.03 eV in the final-state part alone) and 0.04 eV for Hf (2%; 3 molecules; 0.25 eV in the final-state part alone). In tests on a few insulators and semiconductors, a line moved by 0.03 eV on average and 0.16 at most with the holes twice as far apart, at the same coverage (21 holes, in PBEsol); by 0.03 eV on average and 0.10 at most with a thicker slab (9 holes, in PBEsol); by 0.01 eV on average and 0.08 at most with a finer k-mesh (15 holes, in PBEsol); by 0.03 eV on average and 0.13 at most with a cutoff of 600 eV and exact projectors (9 holes, in r²SCAN). Between our thin slabs of one compound, the distance of the substrate's own lines from each other varies by up to about 0.4 eV (0.7 in SrTiO₃). No shift of a surface species from a free molecule was checked against measurements, and such a one also has the error of the face's vacuum level. The lines are for this coverage, and include the field of the species in the other cells. In three PBEsol tests outside metals, a quarter of the coverage moved a line by 0.14 to 0.37 eV, or 14 to 27% of the species' change to the vacuum level. A line also depends on its structure: bonds 0.02 Å shorter moved one molecule's Hf 4f by 0.22 eV.", "not_calculated": "The lines of 2 further sorts of atom in or beside the species.", "substrate": {"about": "Its own lines are of a hole on one atom near the clean slab's middle, which is only 5 Å under its outermost atoms, moved by their initial-state shifts to the mean of that element's atoms there.", "binding_energy_eV": {"Hf 4f7/2": {"r²SCAN": 22.11, "HSE06": 22.1, "PBEsol": 21.76}, "O 1s": {"r²SCAN": 536.05, "HSE06": 536.04, "PBEsol": 536.18}}, "standard_deviation_of_those_atoms'_levels_in_r²SCAN_eV": {"Hf": 0.02, "O": 0.19}, "electronic_permittivity_in_the_slab's_middle_in_r²SCAN": 4.2, "change_of_the_vacuum_level_from_the_clean_face's_in_r²SCAN_eV": -1.59}, "lines": [{"line": "Si 2p3/2", "atom": "Si1", "which_is": "Si in C6H15O3Si, bonded to 3 O, and to O of the surface", "atoms_like_it_with_itself": 1, "bond_lengths_ang": {"O": [1.61, 1.63, 1.7], "surface O": [1.59]}, "height_over_the_clean_face's_outermost_heavy_atom_ang": 1.3, "binding_energy_eV": {"r²SCAN": 108.86, "HSE06": 108.92, "PBEsol": 108.63}, "shifts": [{"from": "free Si(OEt)4's Si bonded to 4 O", "eV": {"r²SCAN": 1.35, "HSE06": 1.37, "PBEsol": 1.27}, "initial-state_part_in_r²SCAN_eV": 2.47, "final-state_part_in_r²SCAN_eV": -1.12}], "in_r²SCAN": {"bader_charge_without_and_with_the_hole_e": [3.19, 3.4], "species'_gain_of_bader_electrons_with_the_hole": 0.28, "correction_for_the_hole's_images_already_included_eV": 3.35}}, {"line": "O 1s", "atom": "O2", "which_is": "O in C2H5O, bonded to C, and to 2 Hf of the surface", "atoms_like_it_with_itself": 1, "bond_lengths_ang": {"C": [1.42], "surface Hf": [2.03, 2.35]}, "height_over_the_clean_face's_outermost_heavy_atom_ang": 0.4, "binding_energy_eV": {"r²SCAN": 537.09, "HSE06": 537.07, "PBEsol": 537.2}, "shifts": [{"from": "the substrate's own line", "eV": {"r²SCAN": 1.04, "HSE06": 1.02, "PBEsol": 1.01}, "initial-state_part_in_r²SCAN_eV": 0.48, "final-state_part_in_r²SCAN_eV": 0.56}, {"from": "free Si(OEt)4's O bonded to C and Si", "eV": {"r²SCAN": -0.47, "HSE06": -0.47, "PBEsol": -0.47}, "initial-state_part_in_r²SCAN_eV": 1.36, "final-state_part_in_r²SCAN_eV": -1.83}], "in_r²SCAN": {"bader_charge_without_and_with_the_hole_e": [-1.23, -0.73], "species'_gain_of_bader_electrons_with_the_hole": 0.25, "correction_for_the_hole's_images_already_included_eV": 3.23}}, {"line": "C 1s", "atom": "C3", "which_is": "C in C6H15O3Si, bonded to 2 H, O and C", "atoms_like_it_with_itself": 2, "bond_lengths_ang": {"H": [1.09, 1.09], "O": [1.45], "C": [1.51]}, "height_over_the_clean_face's_outermost_heavy_atom_ang": 2.4, "binding_energy_eV": {"r²SCAN": 292.68, "HSE06": 292.74, "PBEsol": 292.61}, "shifts": [{"from": "free Si(OEt)4's C bonded to 2 H, O and C", "eV": {"r²SCAN": 0.69, "HSE06": 0.7, "PBEsol": 0.62}, "initial-state_part_in_r²SCAN_eV": 1.71, "final-state_part_in_r²SCAN_eV": -1.02}], "in_r²SCAN": {"bader_charge_without_and_with_the_hole_e": [0.46, -0.57], "species'_gain_of_bader_electrons_with_the_hole": 0.13, "range_of_the_like_atoms'_initial-state_shifts_from_this_one_eV": [0.0, 0.14], "correction_for_the_hole's_images_already_included_eV": 3.48}}, {"line": "C 1s", "atom": "C4", "which_is": "C in C6H15O3Si, bonded to 2 H, O and C", "atoms_like_it_with_itself": 1, "bond_lengths_ang": {"H": [1.09, 1.1], "O": [1.49], "C": [1.5]}, "height_over_the_clean_face's_outermost_heavy_atom_ang": 1.6, "binding_energy_eV": {"r²SCAN": 292.93, "HSE06": 293.02, "PBEsol": 292.82}, "shifts": [{"from": "free Si(OEt)4's C bonded to 2 H, O and C", "eV": {"r²SCAN": 0.93, "HSE06": 0.98, "PBEsol": 0.83}, "initial-state_part_in_r²SCAN_eV": 2.3, "final-state_part_in_r²SCAN_eV": -1.37}], "in_r²SCAN": {"bader_charge_without_and_with_the_hole_e": [0.34, -0.63], "species'_gain_of_bader_electrons_with_the_hole": 0.16, "correction_for_the_hole's_images_already_included_eV": 3.35}}, {"line": "O 1s", "atom": "O5", "which_is": "O in C6H15O3Si, bonded to C and Si, and to Hf of the surface", "atoms_like_it_with_itself": 1, "bond_lengths_ang": {"C": [1.45], "Si": [1.63], "surface Hf": [2.68]}, "height_over_the_clean_face's_outermost_heavy_atom_ang": 1.3, "binding_energy_eV": {"r²SCAN": 538.77, "HSE06": 538.76, "PBEsol": 538.81}, "shifts": [{"from": "the substrate's own line", "eV": {"r²SCAN": 2.72, "HSE06": 2.71, "PBEsol": 2.63}, "initial-state_part_in_r²SCAN_eV": 1.6, "final-state_part_in_r²SCAN_eV": 1.12}, {"from": "free Si(OEt)4's O bonded to C and Si", "eV": {"r²SCAN": 1.21, "HSE06": 1.21, "PBEsol": 1.15}, "initial-state_part_in_r²SCAN_eV": 2.48, "final-state_part_in_r²SCAN_eV": -1.27}], "in_r²SCAN": {"bader_charge_without_and_with_the_hole_e": [-1.41, -0.81], "species'_gain_of_bader_electrons_with_the_hole": 0.14, "correction_for_the_hole's_images_already_included_eV": 3.38}}, {"line": "O 1s", "atom": "O6", "which_is": "O in C6H15O3Si, bonded to C and Si, and to Hf of the surface", "atoms_like_it_with_itself": 1, "bond_lengths_ang": {"C": [1.49], "Si": [1.7], "surface Hf": [2.26]}, "height_over_the_clean_face's_outermost_heavy_atom_ang": 0.8, "binding_energy_eV": {"r²SCAN": 539.45, "HSE06": 539.47, "PBEsol": 539.44}, "shifts": [{"from": "the substrate's own line", "eV": {"r²SCAN": 3.4, "HSE06": 3.42, "PBEsol": 3.25}, "initial-state_part_in_r²SCAN_eV": 2.51, "final-state_part_in_r²SCAN_eV": 0.89}, {"from": "free Si(OEt)4's O bonded to C and Si", "eV": {"r²SCAN": 1.89, "HSE06": 1.93, "PBEsol": 1.77}, "initial-state_part_in_r²SCAN_eV": 3.39, "final-state_part_in_r²SCAN_eV": -1.5}], "in_r²SCAN": {"bader_charge_without_and_with_the_hole_e": [-1.39, -0.82], "species'_gain_of_bader_electrons_with_the_hole": 0.16, "correction_for_the_hole's_images_already_included_eV": 3.3}}, {"line": "O 1s", "atom": "O7", "which_is": "O in C6H15O3Si, bonded to C and Si", "atoms_like_it_with_itself": 1, "bond_lengths_ang": {"C": [1.45], "Si": [1.61]}, "height_over_the_clean_face's_outermost_heavy_atom_ang": 2.7, "binding_energy_eV": {"r²SCAN": 538.64, "HSE06": 538.64, "PBEsol": 538.68}, "shifts": [{"from": "the substrate's own line", "eV": {"r²SCAN": 2.6, "HSE06": 2.6, "PBEsol": 2.5}, "initial-state_part_in_r²SCAN_eV": 1.21, "final-state_part_in_r²SCAN_eV": 1.39}, {"from": "free Si(OEt)4's O bonded to C and Si", "eV": {"r²SCAN": 1.08, "HSE06": 1.1, "PBEsol": 1.02}, "initial-state_part_in_r²SCAN_eV": 2.08, "final-state_part_in_r²SCAN_eV": -1.0}], "in_r²SCAN": {"bader_charge_without_and_with_the_hole_e": [-1.39, -0.79], "species'_gain_of_bader_electrons_with_the_hole": 0.14, "correction_for_the_hole's_images_already_included_eV": 3.5}}, {"line": "C 1s", "atom": "C8", "which_is": "C in C2H5O, bonded to 3 H and C", "atoms_like_it_with_itself": 1, "bond_lengths_ang": {"H": [1.09, 1.09, 1.09], "C": [1.51]}, "height_over_the_clean_face's_outermost_heavy_atom_ang": 2.6, "binding_energy_eV": {"r²SCAN": 290.53, "HSE06": 290.54, "PBEsol": 290.51}, "shifts": [{"from": "free Si(OEt)4's C bonded to 3 H and C", "eV": {"r²SCAN": 0.1, "HSE06": 0.1, "PBEsol": 0.07}, "initial-state_part_in_r²SCAN_eV": 1.22, "final-state_part_in_r²SCAN_eV": -1.12}], "in_r²SCAN": {"bader_charge_without_and_with_the_hole_e": [-0.04, -1.14], "species'_gain_of_bader_electrons_with_the_hole": 0.15, "correction_for_the_hole's_images_already_included_eV": 3.5}}, {"line": "C 1s", "atom": "C9", "which_is": "C in C2H5O, bonded to 2 H, O and C", "atoms_like_it_with_itself": 1, "bond_lengths_ang": {"H": [1.09, 1.09], "O": [1.42], "C": [1.51]}, "height_over_the_clean_face's_outermost_heavy_atom_ang": 1.8, "binding_energy_eV": {"r²SCAN": 291.8, "HSE06": 291.83, "PBEsol": 291.75}, "shifts": [{"from": "free Si(OEt)4's C bonded to 2 H, O and C", "eV": {"r²SCAN": -0.2, "HSE06": -0.21, "PBEsol": -0.24}, "initial-state_part_in_r²SCAN_eV": 1.09, "final-state_part_in_r²SCAN_eV": -1.29}], "in_r²SCAN": {"bader_charge_without_and_with_the_hole_e": [0.5, -0.59], "species'_gain_of_bader_electrons_with_the_hole": 0.18, "correction_for_the_hole's_images_already_included_eV": 3.38}}, {"line": "C 1s", "atom": "C10", "which_is": "C in C6H15O3Si, bonded to 3 H and C", "atoms_like_it_with_itself": 3, "bond_lengths_ang": {"H": [1.09, 1.09, 1.09], "C": [1.51]}, "height_over_the_clean_face's_outermost_heavy_atom_ang": 2.9, "binding_energy_eV": {"r²SCAN": 291.08, "HSE06": 291.11, "PBEsol": 291.04}, "shifts": [{"from": "free Si(OEt)4's C bonded to 3 H and C", "eV": {"r²SCAN": 0.65, "HSE06": 0.66, "PBEsol": 0.59}, "initial-state_part_in_r²SCAN_eV": 1.59, "final-state_part_in_r²SCAN_eV": -0.94}], "in_r²SCAN": {"bader_charge_without_and_with_the_hole_e": [0.04, -1.11], "species'_gain_of_bader_electrons_with_the_hole": 0.1, "range_of_the_like_atoms'_initial-state_shifts_from_this_one_eV": [-0.07, 0.33], "correction_for_the_hole's_images_already_included_eV": 3.58}}, {"line": "Hf 4f7/2", "atom": "Hf11", "which_is": "surface Hf bonded to 5 O, and to 2 O of the species", "atoms_like_it_with_itself": 1, "bond_lengths_ang": {"O": [1.97, 2.05, 2.08, 2.32, 2.6], "species O": [2.03, 2.68]}, "height_over_the_clean_face's_outermost_heavy_atom_ang": -0.8, "binding_energy_eV": {"r²SCAN": 22.31, "HSE06": 22.34, "PBEsol": 21.94}, "shifts": [{"from": "the substrate's own line", "eV": {"r²SCAN": 0.2, "HSE06": 0.24, "PBEsol": 0.19}, "initial-state_part_in_r²SCAN_eV": 0.1, "final-state_part_in_r²SCAN_eV": 0.1}], "in_r²SCAN": {"bader_charge_without_and_with_the_hole_e": [2.62, 2.75], "correction_for_the_hole's_images_already_included_eV": 3.09}}, {"line": "O 1s", "atom": "O12", "which_is": "surface O bonded to 2 Hf, and to Si of the species", "atoms_like_it_with_itself": 1, "bond_lengths_ang": {"Hf": [2.07, 2.6], "species Si": [1.59]}, "height_over_the_clean_face's_outermost_heavy_atom_ang": 0.1, "binding_energy_eV": {"r²SCAN": 537.37, "HSE06": 537.35, "PBEsol": 537.39}, "shifts": [{"from": "the substrate's own line", "eV": {"r²SCAN": 1.32, "HSE06": 1.31, "PBEsol": 1.21}, "initial-state_part_in_r²SCAN_eV": 0.6, "final-state_part_in_r²SCAN_eV": 0.72}], "in_r²SCAN": {"bader_charge_without_and_with_the_hole_e": [-1.51, -0.86], "correction_for_the_hole's_images_already_included_eV": 3.2}}, {"line": "Hf 4f7/2", "atom": "Hf13", "which_is": "surface Hf bonded to 6 O, and to O of the species", "atoms_like_it_with_itself": 1, "bond_lengths_ang": {"O": [1.98, 2.04, 2.07, 2.15, 2.24, 2.65], "species O": [2.35]}, "height_over_the_clean_face's_outermost_heavy_atom_ang": -1.0, "binding_energy_eV": {"r²SCAN": 21.96, "HSE06": 21.94, "PBEsol": 21.61}, "shifts": [{"from": "the substrate's own line", "eV": {"r²SCAN": -0.16, "HSE06": -0.16, "PBEsol": -0.14}, "initial-state_part_in_r²SCAN_eV": -0.27, "final-state_part_in_r²SCAN_eV": 0.11}], "in_r²SCAN": {"bader_charge_without_and_with_the_hole_e": [2.62, 2.76], "correction_for_the_hole's_images_already_included_eV": 3.06}}, {"line": "Hf 4f7/2", "atom": "Hf14", "which_is": "surface Hf bonded to 4 O, and to O of the species", "atoms_like_it_with_itself": 1, "bond_lengths_ang": {"O": [1.9, 1.94, 2.05, 2.08], "species O": [2.26]}, "height_over_the_clean_face's_outermost_heavy_atom_ang": -0.9, "binding_energy_eV": {"r²SCAN": 22.32, "HSE06": 22.34, "PBEsol": 21.97}, "shifts": [{"from": "the substrate's own line", "eV": {"r²SCAN": 0.21, "HSE06": 0.23, "PBEsol": 0.22}, "initial-state_part_in_r²SCAN_eV": 0.03, "final-state_part_in_r²SCAN_eV": 0.18}], "in_r²SCAN": {"bader_charge_without_and_with_the_hole_e": [2.53, 2.68], "correction_for_the_hole's_images_already_included_eV": 3.07}}], "agreement_of_the_functionals": {"shifts_whose_sign_they_agree_on": 17, "shifts_whose_sign_they_disagree_on": 0, "other_shifts_within_0.1_eV_of_zero_in_one_or_more": 1, "their_mean_span": "0.08 eV, or 7% of the shifts' mean size"}, "clean_face's_top_atoms'_binding_energies_in_r²SCAN_eV": ["O bonded to 2 Hf, 0.3 Å deep: 535.15", "Hf bonded to 5 O, 0.9 Å deep: 22.14", "Hf bonded to 6 O, 1.1 Å deep: 21.97", "O bonded to 3 Hf, 1.7 Å deep: 536.33", "O bonded to 4 Hf, 2.0 Å deep: 536.36", "O bonded to 4 Hf, 2.6 Å deep: 536.13"], "structure": {"about": "In Å, with z along the outward normal. The atoms with lines are numbered, and the rest of the species and the slab's nearest atoms follow.", "cell_ang": [[10.179, 0.0, 0.0], [0.0, 10.368, 0.0], [0.0, 0.0, 24.0]], "atoms": ["Si1 0.00 0.00 0.00", "O2 -0.98 -3.41 -0.86", "C3 1.99 -1.64 1.10", "C4 1.37 2.43 0.32", "O5 1.19 -1.11 0.01", "O6 0.49 1.55 -0.49", "O7 -0.65 0.12 1.47", "C8 -0.67 -4.33 1.35", "C9 -1.33 -3.26 0.51", "C10 -3.06 -0.17 1.66", "Hf11 0.37 -2.55 -2.10", "O12 -0.97 -0.53 -1.14", "Hf13 -2.21 -4.85 -2.26", "Hf14 -0.08 2.95 -2.18", "C -1.91 0.80 1.66", "H -2.94 -0.93 2.44", "H -3.15 -0.68 0.69", "H -4.00 0.36 1.83", "H -1.84 1.33 2.62", "H -2.05 1.56 0.87", "C 2.92 -0.59 1.66", "H 3.56 -0.19 0.87", "H 2.37 0.22 2.14", "H 3.56 -1.05 2.42", "H 2.55 -2.46 0.65", "H 1.31 -2.02 1.86", "H -1.04 -5.31 1.05", "H 0.41 -4.33 1.20", "H -0.88 -4.17 2.41", "H -2.42 -3.31 0.59", "H -1.03 -2.27 0.86", "C 0.78 2.79 1.66", "H 0.77 1.95 2.34", "H 1.41 3.58 2.09", "H -0.23 3.19 1.56", "H 1.51 3.34 -0.28", "H 2.35 1.96 0.35", "O -1.24 4.08 -1.18", "O 1.42 4.02 -2.80", "O 1.92 -3.66 -1.64", "O -3.57 -3.74 -1.35", "O -0.60 1.32 -3.30", "O 1.48 -0.94 -2.72", "O -3.67 -6.20 -2.81", "Hf -2.27 0.28 -2.53", "O -0.96 3.81 -3.85", "O -0.48 -3.96 -3.37", "O -2.94 -4.10 -4.13", "O 3.65 1.49 -1.30", "O -0.83 -1.43 -3.75", "O 4.18 -1.42 -1.26", "O -3.36 1.59 -1.61", "O 4.11 -6.14 -1.21", "O -3.57 -1.14 -2.96", "Hf 3.00 -5.12 -2.45", "Hf 0.60 4.89 -4.74", "Hf -4.43 -5.49 -4.62", "Hf 3.32 -0.04 -2.47", "Hf 0.67 -0.26 -4.60", "O 2.20 6.04 -4.34", "Hf -1.63 2.31 -5.16"]}, "run_times": ["the ground state of a slab in VASP, in PBEsol and then r²SCAN and then HSE06, with its answer to a field (129 atoms): 2,308 s on 16 vCPUs (Intel Xeon).", "a core hole of a slab in VASP, in PBEsol and then r²SCAN and then HSE06, 14 runs (129 atoms): 1,219 to 2,119 s each on 16 vCPUs (AMD EPYC, Intel Xeon)."]}